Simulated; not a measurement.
{"formula": "Na2InAlF6", "space_group": "R3", "property": "band gap", "method": {"name": "HSE06, without phonons or spin–orbit coupling, but for the values that name the coupling", "program": "dft"}, "notes": ["HSE06's band edges were sought on its k-mesh, at points where the ground state's bands lie at or near their edges, and where its own levels pointed to a narrower gap. So a place that symmetry doesn't fix is usually taken from those bands, and is only rough.", "Coordinates of k are in the reciprocal axes of the conventional cell."], "structure": {"cell": {"a": 5.586, "c": 15.927}, "sites": [["Na", "3a", 0, 0, 0], ["Na", "3a", 0, 0, 0.4645], ["In", "3a", 0, 0, 0.2092], ["Al", "3a", 0, 0, 0.663], ["F", "9b", 0.0556, 0.7725, 0.5913], ["F", "9b", 0.082, 0.3751, 0.3884]], "relaxed_in": "r²SCAN", "starting_structure": "a calculated one from the Alexandria database"}, "values": {"band_gap_eV": 4.68, "gap_type": "indirect", "valence_top_at": "near k = (0.33, 0.33, 0)", "conduction_bottom_at": "zone-boundary point k = (0, 0, 1.5)", "least_direct_gap_eV": 4.95, "least_direct_gap_at": "zone-boundary point k = (0, 0, 1.5)", "band_gap_with_spin_orbit_eV": 4.66}, "ground_state": {"method": "r²SCAN", "program": "dft", "energy_above_hull_meV_per_atom": 72, "band_gap_eV": 4.0, "magnetic_order": "none"}, "notes_on_the_results": {"notes": ["The gap with spin–orbit coupling is HSE06's, less the 0.02 eV that the coupling takes from the gap in r²SCAN on this structure."], "on_the_method": {"known_error": "In our tests on ten ionic halides to which it gave 4 to 6 eV, HSE06 was 1.1 to 2.6 eV narrower than the measured band gap."}}, "run_times": {"this_property": ["HSE06 single point with band energies (10 atoms, 50 k-points, bands at 3 k-points): 17 s on 16 vCPUs (Intel Xeon).", "r²SCAN+SOC single point with band energies (10 atoms, 4×4×4 k-mesh, with a search for the band edges over many further k-points): 18 s on 16 vCPUs (Intel Xeon).", "Together these used 9.3 vCPU-minutes.", "Of these, the runs added for a study of the band edges with spin–orbit coupling (methods run: r²SCAN+SOC) used 4.8 vCPU-minutes.", "A calculation may also rest on runs that weren't added for it."]}}